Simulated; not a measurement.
{"formula": "Na2YScO4", "space_group": "P2/m", "property": "refractive index and optical absorption", "method": {"name": "r²SCAN by independent particles, moved to HSE06's gap, without excitons, local fields, phonons or spin–orbit coupling", "program": "dft", "known_error": "In our tests on 54 crystals with direct gaps over 1.2 eV, it missed the refractive index measured below the gap by 3% on average, while Abbe numbers were about a quarter too high, and absorption near the edge was often only half the measured."}, "notes": ["The remaining notes are on the crystal's structure and ground state.", "The gap in r²SCAN is typically 20 to 30% too narrow, by our tests."], "structure": {"cell": {"a": 5.686, "b": 3.283, "c": 5.769, "beta": 109.2}, "sites": [["Na", "1a", 0, 0, 0], ["Na", "1e", 0.5, 0.5, 0], ["Y", "1f", 0, 0.5, 0.5], ["Sc", "1g", 0.5, 0, 0.5], ["O", "2m", 0.2513, 0, 0.7101], ["O", "2n", 0.2762, 0.5, 0.293]], "relaxed_in": "r²SCAN", "starting_structure": "a calculated one from the Alexandria database"}, "values": {"refractive_index_at_long_wavelengths": 1.82, "electronic_permittivity": 3.31, "refractive_index_at_589_nm": 1.85, "refractive_index_at_589_nm_by_polarisation": {"perpendicular to the ab plane": 1.78, "along b": 1.88, "along a": 1.88}, "birefringence_at_long_wavelengths": 0.096, "birefringence_at_589_nm": 0.103, "abbe_number": 41, "onset_of_direct_absorption_at_1_per_μm_eV": 6.14, "onset_above_band_gap_eV": 0.32, "onset_of_direct_absorption_at_10_per_μm_eV": 6.39, "direct_absorption_at_589_nm_per_μm": 0, "efficiency_of_an_ideal_solar_cell_0.5_μm_thick_by_direct_absorption_percent": 0.0}, "ground_state": {"method": "r²SCAN", "program": "dft", "energy_above_hull_meV_per_atom": 30, "magnetic_order": "none"}, "notes_on_the_results": {"notes": ["Every transition is moved up by 1.19 eV, which makes the least direct gap 5.87 eV, as in HSE06. The band gap in HSE06 is 5.82 eV, and without phonons nothing is absorbed between the two.", "The transition across r²SCAN's least direct gap, at Γ, is forbidden or nearly so: its Kane energy 2|p|²/m is under 0.01 eV. The first transition at that point whose mean Kane energy is 1 eV or more lies 0.58 eV higher.", "Some polarisation reaches 1 per μm at 6.11 eV, and at 6.26 eV all of them do, a spread of 0.15 eV. The first polarisation lies along b and the last nearly perpendicular to the ab plane, 90° apart.", "Up to 13 eV, the mean ε₂, smoothed by 0.1 eV, has peaks of 4.3 at 7.1 eV, 3.6 at 8.0 eV and 5.4 at 9.4 eV.", "The onsets share the error of HSE06's gap. In our tests on crystals other than halides to which it gave 4 to 6 eV, HSE06 missed 14 measured band gaps by 0.4 eV on average, nearly always too narrow, and 28 edges of absorption by as much, either way."]}, "run_times": {"this_property": ["HSE06 single point with band energies (8 atoms, 54 k-points, bands at 8 k-points): 9 s on 16 vCPUs (Intel Xeon).", "r²SCAN single point with independent-particle optics (8 atoms, 144 k-points, 72-point k-mesh for the optics, 66 bands, k·p interpolation between the k-points): 31 s on 4 vCPUs (Intel Xeon).", "r²SCAN single point with independent-particle optics (8 atoms, 144 k-points, 1 k-point for the optics, 26 empty bands): 11 s on 4 vCPUs (Intel Xeon).", "Together these used 5.2 vCPU-minutes."]}}